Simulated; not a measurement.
{"property": "capture of carriers at a defect's level", "host": "monoclinic HfO₂", "formula": "HfO2", "space_group": "P2_1/c", "defect": "N on a site of O next to an interstitial Cu", "symbol": "N_O–Cu_i", "level": "(+1/0)", "lies_on": "site 1 of O's 2 kinds (4 Hf at a mean 2.20 Å in the crystal)", "series": ["Capture at the levels of N_O–Cu_i in monoclinic HfO₂", "Capture at the (+1/0) level of N_O in monoclinic HfO₂, alone and with a neighbouring defect", "Capture at the (+1/0) level of Cu_i in monoclinic HfO₂, alone and with a neighbouring defect"], "method": "Every value is calculated by DFT, and not measured, in our plane-wave PAW DFT code. Each is under its method's name: the screened hybrid HSE06; DD-r²SCAN, which is r²SCAN with a share of 1/ε∞ = 0.22 of unscreened exact exchange; the middle-range hybrid HISS; or plain r²SCAN, whose gap is too narrow. The cell has 144 sites, on r²SCAN's lattice, with one mean-value k-point and smooth cutoffs centred on 510 eV (HSE06 and HISS) and 540 eV (DD-r²SCAN and r²SCAN). Each charge's start came from a search of many sites, shapes and spins in r²SCAN and HSE06, on an earlier build. HSE06 relaxed those starts. To find two states that a downhill path joins, one charge's structure is then given the other charge and relaxed. Each method relaxed both states at those spins, and followed each along the line through the minima, with closed shells kept unpolarised. Lower electronic states were searched for at both minima's structures, and not at the other points. The points take a looser SCF tolerance than the default, which moved a test's energy by under 0.2 meV. Where the carrier leaves its orbital on the defect, the difference of the two curves is extended as a straight line. Levels have Kumagai and Oba's correction (Phys. Rev. B 89, 195205), and count from that method's own band edges. The ions beyond the cell are added, as a second vibration that a point charge displaces, to the relaxation energies, Huang–Rhys factors, light, barriers and cross-sections. Cross-sections follow Alkauskas, Yan and Van de Walle (Phys. Rev. B 90, 075202), on each method's anharmonic curves. All take HSE06's electron–phonon coupling with the bands within 26 meV of the edge, uncorrected for the cell's charge, and a point charge's Sommerfeld factor at HSE06's harmonic mean mass. That analysis is by our own code. There is no spin–orbit coupling, dispersion term, vibrational entropy or narrowing of the gap by vibrations.", "lab_check": {"result": "This kind missed most of the marks that were set before it was compared with measurements. Only its levels passed. The figures are HSE06's, mostly for Si, Ge and GaN, and no gate oxide or silicon nitride was checked.", "levels": "Passed in HSE06 and DD-r²SCAN, and missed in the other two. 55 of 57 were found, and missed by 0.13 eV on average (10% of the gap), and by up to 0.67. DD-r²SCAN's missed by 0.13, HISS's by 0.18 and r²SCAN's by 0.28. Differences within a host missed by 0.14 eV, which is 90% of their mean size, though those over 0.2 eV had the right sign in 93% of pairs. The only three in oxides (Ga₂O₃ and ZnO) were all about 0.4 eV too shallow (34 to 71% of their depth). HSE06's gaps of GaN and AlN are 8% too narrow, and the other hybrids' 5 to 16% too wide. Oxides' gaps may be further off.", "relaxation_energies": "Missed. 20 were too large by 0.17 eV on average (53% of the measured mean), as an offset and not a factor, and the other hybrids' were larger still. In GaN about 0.07 eV of that comes from how the measured ones are defined. Changes within a host were good to 28%, and those over 0.1 eV had the right sign in 96% of pairs. Ten phonon energies were 37% too low, largely as they leave out the ions beyond the cell.", "light": "Missed. All 16 energies were too low, by 0.45 eV on average (17%; DD-r²SCAN's missed by 12% and HISS's by 11%) and by up to 1.3 in ZnO, though changes over 0.2 eV within a host all had the right sign. Ten widths in GaN were within 11% on average, but their order was unreliable.", "cross_sections": "Missed badly. 30 of 44 got a value. The 16 that release under three times their relaxation energy were off by a median factor of 10, and by up to 10⁵. The other 14 were off by a median factor of about 6,000, and by up to 10¹⁰ or more, nearly all too low, as were all 7 at attractive centres.", "barriers": "Missed. The cross-sections' own had a value for only 11, which missed by 0.02 eV on average, or as much as their size. Of the 16 classical barriers on the curves, 8 were under 0.1 eV, and the rest were 0.12 to 2.3 eV. So a high barrier or a small cross-section here doesn't show that the real capture is slow."}, "known_error": "A random sample, of 69 levels of 25 defects, was repeated in HSE06 in a cell about twice as large, at one k-point. In gaps over 2 eV the levels moved by 0.3% of the gap on average, the relaxation energies by 1.5% of their mean and the barriers by 5% of theirs. In narrower gaps those were 1.3%, 7% and 27%, the last mostly in a few cases. Cross-sections typically moved under twofold, but at worst by over 10⁵ (in Ge). By the later, fuller set of those repeats, about one in nine distances between the minima, and one in seven Huang–Rhys factors, moved by 10% or more. Searching 26 crossings in all coordinates changed their barriers by about 20% of their mean, and lowered 5 by over 0.1 eV. In a small cell, VASP's HSE06 repeated 172 sums of the two relaxation energies to 0.3% of their mean in the wider gaps, and to 0.5% in the narrower. In one more it ended in another electronic state, and was 55% higher. A barrier that rests on an extended curve is rough. Searching 61 defects again, with three times the random moves, found a lower state at 7 of their 183 stable charges (4%).", "definitions": "Q is the mass-weighted distance along the straight line from the higher charge's minimum (x = 0) to the lower's (x = 1). A charge's relaxation energy is its energy at the other's structure above its own minimum. Its phonon energy is from the cell's curvature along Q about that minimum, and its Huang–Rhys factor counts the phonons in its relaxation. A barrier on the curves is the least classical energy at which the two states meet, with the carrier at its band's edge. Tunnelling or a crossing off the line can make a real activation energy far lower, and a repulsive centre's field adds to it. Marcus's is (released − λ)²/4λ, for the mean relaxation energy λ, where the two are within twofold. A capture is inverted if it releases more than the final charge's relaxation energy. Light's energies are vertical ones, between the level and that band's edge. They're given where they lie in the gap and both charges keep the carrier on the defect, and don't show that it glows. A width is at half height, for a Gaussian. It takes one vibration along the line for all those in the cell, and so is narrower than they would give wherever soft and stiff ones both take part. A cross-section is for direct capture by many phonons alone, into one final structure, and is the coefficient over √(3kT/m), with the density-of-states mass. It leaves out capture through excited or hydrogen-like states, other vibrations, Auger capture and light, so a real one can be far larger. The carrier is taken to be in its band, though many oxides trap holes by themselves. A host's atom between the sites, with an empty site beside it, has sometimes just swung aside by about 1 Å, with its bonds whole. A small v is a vacancy.", "notes_with_values_in_HSE06_unless_they_name_another_method": ["In this host HSE06 traps a hole with no defect, about 0.11 eV from its band's edge. So a defect binds one only by as much as its level is deeper than that.", "Some of these results are doubtful; see the notes after them."], "band_gap_eV": {"HSE06": 5.72, "DD-r²SCAN": 6.58, "HISS": 6.58, "r²SCAN": 4.59}, "level_above_valence_band_eV": {"HSE06": 2.18, "DD-r²SCAN": 2.79, "HISS": 2.74, "r²SCAN": 1.39}, "distance_between_the_minima_u½Å": {"HSE06": 7.96, "DD-r²SCAN": 8.17, "HISS": 8.05, "r²SCAN": 8.06}, "longest_move_of_an_atom_Å": {"HSE06": 0.86, "DD-r²SCAN": 0.89, "HISS": 0.87, "r²SCAN": 0.87}, "part_of_each_relaxation_energy_from_ions_beyond_the_cell_eV": 0.28, "states": [{"charge": 1, "net_spin_μB": 1, "structure_in_HSE06": "One N lies on a 4-fold site of O, with 4 Hf at 2.13 to 2.22 Å, 1 Cu at 2.37 Å and 4 O at 2.60 to 2.74 Å. One Cu lies between the sites, with 4 O at 1.90 to 1.95 Å, 1 N at 2.37 Å and 2 Hf at 2.50 to 2.59 Å. Those two atoms are 2.37 Å apart.", "relaxation_energy_eV": {"HSE06": 1.2, "DD-r²SCAN": 1.3, "HISS": 1.33, "r²SCAN": 1.0}, "phonon_energy_meV": {"HSE06": 22, "DD-r²SCAN": 23, "HISS": 23, "r²SCAN": 22}, "Huang_Rhys_factor": {"HSE06": 45.0, "DD-r²SCAN": 48.0, "HISS": 49.0, "r²SCAN": 36.0}}, {"charge": 0, "net_spin_μB": 0, "structure_in_HSE06": "One N lies on a 4-fold site of O, with 1 Cu at 1.93 Å, 4 Hf at 2.15 to 2.27 Å and 4 O at 2.59 to 2.73 Å. One Cu lies between the sites, with 3 O at 1.90 to 2.41 Å, 1 N at 1.93 Å and 5 Hf at 2.57 to 2.83 Å. Those two atoms are 1.93 Å apart.", "relaxation_energy_eV": {"HSE06": 1.79, "DD-r²SCAN": 1.83, "HISS": 1.9, "r²SCAN": 1.69}, "phonon_energy_meV": {"HSE06": 18, "DD-r²SCAN": 18, "HISS": 18, "r²SCAN": 18}, "Huang_Rhys_factor": {"HSE06": 88.0, "DD-r²SCAN": 89.0, "HISS": 92.0, "r²SCAN": 82.0}}], "electron_capture": {"reaction": "N_O–Cu_i(+1) + e⁻ → N_O–Cu_i(0)", "centre": "attractive", "energy_released_eV": {"HSE06": 3.54, "DD-r²SCAN": 3.79, "HISS": 3.84, "r²SCAN": 3.2}, "Marcus's_barrier_eV": {"HSE06": 0.7, "DD-r²SCAN": 0.79, "HISS": 0.76, "r²SCAN": 0.64}, "emitted_light_eV": {"HSE06": 1.75, "DD-r²SCAN": 1.95, "HISS": 1.93, "r²SCAN": 1.5}, "its_width_at_0_K_eV": {"HSE06": 0.45, "DD-r²SCAN": 0.45, "HISS": 0.46, "r²SCAN": 0.43}, "absorbed_light_that_frees_the_carrier_eV": {"HSE06": 4.75, "DD-r²SCAN": 5.09, "HISS": 5.17, "r²SCAN": 4.19}, "doubts_on_the_cross_section": "With the coupling at N_O–Cu_i(+1) instead, HSE06 gives under 1e-24 cm². An attractive centre often captures much faster through its hydrogen-like states.", "direct_multiphonon_cross_section_at_300_K_cm²": {"HSE06": 5.6e-23, "DD-r²SCAN": "under 1e-24", "HISS": 2.1e-24, "r²SCAN": 3e-21}, "in_HSE06": {"coupling_eV_per_u½Å": 0.0069, "coupling_taken_at": "N_O–Cu_i(0)", "Sommerfeld_factor_at_300_K": 10.0, "coefficient_at_300_K_cm³_per_s": 5.3e-16, "cross_section_cm²": {"150 K": 1.4e-23, "450 K": 3.6e-22}, "its_activation_energy_near_300_K_eV": 0.09}}, "hole_capture": {"reaction": "N_O–Cu_i(0) + h⁺ → N_O–Cu_i(+1)", "centre": "neutral", "energy_released_eV": {"HSE06": 2.18, "DD-r²SCAN": 2.79, "HISS": 2.74, "r²SCAN": 1.39}, "barrier_on_the_curves_eV": {"DD-r²SCAN": "not found, as the level stops moving", "HISS": "not found, as the level stops moving"}, "Marcus's_barrier_eV": {"HSE06": 0.08, "DD-r²SCAN": 0.24, "HISS": 0.19, "r²SCAN": 0.0}, "emitted_light_eV": {"HSE06": 0.97, "DD-r²SCAN": 1.49, "HISS": 1.41, "r²SCAN": 0.39}, "its_width_at_0_K_eV": {"HSE06": 0.38, "DD-r²SCAN": 0.38, "HISS": 0.38}, "absorbed_light_that_frees_the_carrier_eV": {"HSE06": 3.97, "DD-r²SCAN": 4.63, "HISS": 4.64, "r²SCAN": 3.08}, "doubts_on_the_cross_section": "With the coupling at N_O–Cu_i(0) instead, HSE06 gives 3.4e-20 cm².", "direct_multiphonon_cross_section_at_300_K_cm²": {"HSE06": 2.4e-23, "r²SCAN": 5.8e-20}, "in_HSE06": {"coupling_eV_per_u½Å": 0.0, "coupling_taken_at": "N_O–Cu_i(+1)", "Sommerfeld_factor_at_300_K": 1.0, "coefficient_at_300_K_cm³_per_s": 1.6e-16, "cross_section_cm²": {"150 K": 1.7e-23, "450 K": 5.1e-23}, "its_activation_energy_near_300_K_eV": 0.03}}, "agreement_between_methods": {"the_level_lies": {"in the gap's lower half": "HSE06, DD-r²SCAN, HISS and r²SCAN"}, "the_lower_barrier_on_the_curves_is": {"the hole's": "HSE06 and r²SCAN"}, "the_electron's_capture_is": {"inverted": "HSE06, DD-r²SCAN, HISS and r²SCAN"}, "the_hole's_capture_is": {"inverted": "HSE06, DD-r²SCAN, HISS and r²SCAN"}, "range_of_λ_among_the_hybrids_as_percent_of_its_mean": 8}, "atoms_in_HSE06": {"orbital_that_takes_the_carrier": "By Löwdin's projections at x = 0.5 and one k-point, which can make like atoms differ, it has 59% on Cu1 (mostly d), 10% on O1 (mostly p), 9% on O2 (mostly p) and 8% on O3 (mostly p), and 1% on the half of the atoms that is furthest from the defect.", "bonds_and_near_distances_that_change_most_Å_from_+1_to_0": ["O7–Cu1 3.221 → 2.409", "Hf3–Cu1 3.545 → 2.817", "O4–Cu1 1.951 → 2.666", "O3–Cu1 1.942 → 2.560", "N1–Cu1 2.368 → 1.926", "Hf4–Cu1 3.076 → 2.636"], "columns": "atom | place at x = 0, in Å from the defect's middle | move to x = 1, in Å | moments at x = 0 and 1, in μB | Bader charges likewise", "nearest_atoms": ["N1 | -1.05 -0.54 0.10 | 0.00 -0.02 -0.02 | 0.00 0.00 | -1.78 -1.74", "Cu1 | 1.05 0.54 -0.10 | -0.58 -0.22 -0.60 | 0.65 0.00 | 1.08 0.56", "O1 | 1.75 -1.05 -0.87 | 0.05 -0.10 -0.04 | 0.08 0.00 | -1.32 -1.35", "O2 | 1.20 1.47 -1.76 | 0.06 0.14 -0.09 | 0.08 0.00 | -1.33 -1.33", "O3 | 0.73 2.26 0.75 | -0.02 0.12 0.06 | 0.08 0.00 | -1.32 -1.36", "O4 | 1.25 -0.18 1.71 | 0.02 -0.03 0.08 | 0.08 0.00 | -1.33 -1.37", "Hf1 | -0.70 0.88 1.65 | 0.18 0.01 -0.05 | 0.00 0.00 | 2.66 2.68", "Hf3 | -2.20 0.44 -1.50 | -0.02 0.01 -0.01 | 0.00 0.00 | 2.73 2.71", "Hf4 | -0.08 -2.14 -1.09 | 0.02 -0.08 -0.02 | 0.00 0.00 | 2.74 2.71", "Hf5 | 3.10 0.44 -1.67 | -0.08 0.00 0.08 | -0.01 0.00 | 2.73 2.73", "O5 | -3.43 -1.05 -0.83 | -0.01 0.01 0.01 | 0.00 0.00 | -1.35 -1.36"]}, "curves_in_HSE06": {"columns": "x | Q in u½Å | the cell's energy in eV above its own minimum, of N_O–Cu_i(+1) | of N_O–Cu_i(0). Brackets mark a point that the curve leaves out, as one charge's electrons are changing their state there or before it, and a dash one that wasn't obtained.", "points": ["-0.69 | -5.52 | 2.583 | 4.985", "-0.52 | -4.16 | 1.411 | 3.810", "-0.36 | -2.87 | 0.627 | 2.902", "-0.21 | -1.68 | 0.196 | 2.230", "0.00 | 0.00 | 0.000 | 1.506", "0.12 | 1.00 | 0.053 | 1.171", "0.25 | 1.99 | 0.184 | 0.889", "0.38 | 2.99 | 0.355 | 0.651", "0.50 | 3.98 | 0.520 | 0.446", "0.62 | 4.98 | 0.645 | 0.271", "0.75 | 5.97 | 0.730 | 0.130", "0.88 | 6.97 | 0.809 | 0.035", "1.00 | 7.96 | 0.921 | 0.000", "1.25 | 9.99 | 1.352 | 0.177", "1.46 | 11.61 | (1.937) | 0.633", "1.66 | 13.20 | – | 1.442", "1.85 | 14.70 | – | 2.670"]}, "host_crystal": {"primitive_cell_Å": ["5.1136 0.0000 -0.0068", "0.0000 5.1816 0.0000", "-0.8647 0.0000 5.2237"], "supercell_matrix": [[-1, 2, -1], [1, 2, 1], [2, -1, -1]], "nearest_image_Å": 12.4, "means_over_directions_in_r²SCAN": {"optical_permittivity": 4.55, "static_permittivity": 17.6, "mean_longitudinal_optical_phonon_meV": 83}, "masses_of_one_band_and_valley_in_HSE06": {"electron": {"density_of_states": 1.6, "harmonic_mean": 1.3}, "hole": {"density_of_states": 3.1, "harmonic_mean": 2.7}}}, "notes_on_the_results": {"notes_with_values_in_HSE06_unless_they_name_another_method": ["This N_O–Cu_i(+1) lies 0.06 eV above the lowest that was found at that charge, which lies on site 2 of O's 2 kinds (3 Hf at a mean 2.08 Å in the crystal). The level between the two charges' lowest states, which needs a change of site, is at 2.24 eV from the valence band's edge.", "When the lowest N_O–Cu_i(+1) was given an electron, it relaxed to a state 0.58 eV above the lowest N_O–Cu_i(0), which lies on site 1 of O's 2 kinds (4 Hf at a mean 2.20 Å in the crystal).", "In HSE06, DD-r²SCAN, HISS and r²SCAN an atom moves by over 0.6 Å, so one straight vibration describes the change only roughly.", "In DD-r²SCAN and HISS the level stops moving along the line before it reaches the valence band. An excited state, which an extended curve may follow, or other motions could still take it there, so this doesn't show that holes are captured slowly."]}, "run_times": ["HSE06 relaxation and search for lower electronic states in our DFT code, 4 runs (145 atoms): 31 to 56 s each on one H100.", "HSE06 in our DFT code: both charges' relaxations, the points of both curves, and the searches for lower electronic states (145 atoms): 344 s on one H100.", "HSE06 relaxation of the perfect supercell, and band edges in the primitive cell, in our DFT code (144 atoms): 19 s on one H200.", "HSE06 electron–phonon couplings with the band edges in our DFT code (145 atoms): 157 s on one H100.", "DD-r²SCAN in our DFT code: both charges' relaxations, the points of both curves, and the searches for lower electronic states (145 atoms): 426 s on one H100.", "DD-r²SCAN relaxation of the perfect supercell, and band edges in the primitive cell, in our DFT code (144 atoms): 17 s on one H200.", "HISS in our DFT code: both charges' relaxations, the points of both curves, and the searches for lower electronic states (145 atoms): 401 s on one H100.", "HISS relaxation of the perfect supercell, and band edges in the primitive cell, in our DFT code (144 atoms): 49 s on one H200.", "r²SCAN in our DFT code: both charges' relaxations, the points of both curves, and the searches for lower electronic states (145 atoms): 1,517 s on 32 vCPUs (AMD EPYC 9755).", "r²SCAN relaxation of the perfect supercell, and band edges in the primitive cell, in our DFT code (144 atoms): 20 s on 32 vCPUs (AMD EPYC)."]}